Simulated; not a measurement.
{"formula": "Na2MgSi5O12", "space_group": "P2/c", "property": "point defect", "of": {"defect": "Si vacancy", "site": ["Si", "2f", 0.5, 0.8469, 0.25]}, "method": {"name": "HSE06 supercell at one k-point, with the atoms held where r²SCAN left them after a search in PBEsol, and corrected for its size", "program": "VASP 6.6.1, with our DFT code for the band gap and the permittivities, and pydefect 0.10.1 for the correction", "known_error": "This sort of defect wasn't checked systematically, but donors' levels deeper than 0.1 eV were 0.3 eV from measured ones on average, and anion vacancies' 0.5 eV; it binds localised holes less deeply than our study in r²SCAN, by up to 2 eV in the widest gaps."}, "notes": ["Only the nearest neighbours are listed, so longer bonds may be left out.", "The remaining notes are on the crystal's structure and ground state.", "The gap in r²SCAN is typically 20 to 30% too narrow, by our tests."], "caution": "Some of these results are doubtful; see the notes after them.", "structure": {"cell": {"a": 5.272, "b": 8.629, "c": 9.236, "beta": 104.62}, "sites": [["Na", "2e", 0, 0.052, 0.25], ["Na", "2f", 0.5, 0.4571, 0.25], ["Mg", "2e", 0, 0.6553, 0.25], ["Si", "2f", 0.5, 0.8469, 0.25], ["Si", "4g", 0.1989, 0.3351, 0.4628], ["Si", "4g", 0.3182, 0.1515, 0.0448], ["O", "4g", 0.0854, 0.2472, 0.0924], ["O", "4g", 0.1929, 0.4942, 0.9018], ["O", "4g", 0.2606, 0.1558, 0.8621], ["O", "4g", 0.3004, 0.307, 0.6439], ["O", "4g", 0.3168, 0.0151, 0.6243], ["O", "4g", 0.3994, 0.2336, 0.3872]], "relaxed_in": "r²SCAN", "starting_structure": "a measured one from the Crystallography Open Database"}, "values": {"host_band_gap_eV": 7.0, "stable_charges": null, "transition_levels": [{"charges": "+1/0", "above_valence_band_eV": null, "below_conduction_band_eV": null}, {"charges": "0/-2", "above_valence_band_eV": null, "below_conduction_band_eV": null}, {"charges": "-2/-3", "above_valence_band_eV": 3.07, "below_conduction_band_eV": 3.93}, {"charges": "-3/-4", "above_valence_band_eV": null, "below_conduction_band_eV": null}]}, "ground_state": {"method": "r²SCAN", "program": "our DFT code", "energy_above_hull_meV_per_atom": 13, "magnetic_order": "none"}, "notes_on_the_results": {"notes": ["Charges from +4 to −4 were calculated, in a supercell of 120 atoms whose images lie 10.1 Å apart. There, at one mean-value k-point, away from Γ, VASP relaxed 75 defect structures with PBEsol, and then, with r²SCAN, the best at each charge that the defect held. A relaxation stops, often at its first step in the second functional, once it is predicted to gain under 4 meV more in the first or 8 meV in the second, and that gain is counted. One that runs out of steps may have up to 50 meV left. The size correction (after Kumagai and Oba) uses a static permittivity of 6.5 to 7.7 by axis. Of three sites it is on the one that is lowest at a charge of −4, by 0.06 and 0.10 eV in PBEsol. Its other charges were started only there, and on another site its levels may differ.", "VASP then ran HSE06 on five of the defect's structures and on the perfect cell, with the atoms held. Those are the states that were stable in r²SCAN or might become so, and the hybrid hasn't tested any other charge. The valence-band top is the perfect cell's highest level, moved by r²SCAN's step from its k-point to the true top, and the gap of 7.0 eV is HSE06's by our DFT code.", "A hybrid can put a charge's structures and spins in another order than r²SCAN does, and tends to favour bonds between anions. So any other one that r²SCAN had relaxed was to be repeated too, if by r²SCAN's differences of energy it would come within 0.2 eV of being stable in HSE06, within 0.5 eV at a charge that HSE06 hadn't yet run, or within 0.8 eV where it has more such bonds than r²SCAN's choice. That added two runs, at a charge of −2 and −3, but none of them changes the stable states. Three further states at a charge of +3 and −1 were left out, since r²SCAN holds their carriers only loosely. One of them may be stable all the same.", "As the Fermi level rises through the gap, the defect's charge seems to go from +1 to 0, then −2, then −3, then −4. (+1/0) isn't settled, and came out 0.96 eV above the valence-band top and 6.04 eV below the conduction-band bottom. (0/−2) isn't settled: at a charge of −1, its hole might trap itself in so polar a crystal, and no distortion that would trap it was calculated. Whatever that state's energy, the charges 0 and −2 cross 2.34 eV above the valence-band top and 4.66 eV below the conduction-band bottom. The charge of 0 may not be stable at all, since the state at a charge of −1 may lie lower. (−2/−3) lies 3.07 eV above the valence-band top and 3.93 eV below the conduction-band bottom.", "At a charge of −4, its 6 nearest O (at first 1.77 to 1.82 Å away) move about 0.4 Å outwards. At a charge of −3, with one unpaired electron and 72% of the atoms' spin on one O, its 6 nearest O (at first 1.77 to 1.82 Å away) move about 0.35 Å outwards. At a charge of −2, its 6 nearest O (at first 1.77 to 1.82 Å away) move by up to 0.5 Å outwards, and two O have formed a bond of 1.48 Å. At a charge of 0, one O atom nearby moves 2.2 Å towards the site, and then has 1 Si at 1.56 Å, 1 Mg at 1.96 Å and 1 Na at 2.20 Å, while 2 other O atoms move 1.1 to 1.8 Å, and 3 atoms have between them formed 2 O–O bonds of 1.45 to 1.52 Å. At a charge of +1, with one unpaired electron and 85% of the atoms' spin on two O, one O atom nearby moves 2.4 Å towards the site, and then has 1 Si at 1.60 Å, 1 Mg at 2.02 Å and 1 Na at 2.27 Å, while one other O atom moves 1.7 Å towards the site, and 3 atoms have between them formed 2 O–O bonds of 1.43 to 1.48 Å.", "At a charge of 0, HSE06 leaves a force of 1.5 eV/Å, net of any in the perfect cell, on an atom, so that state might gain up to some tenths of an eV by relaxing.", "At a charge of +4, +2 and −2 at least one starting structure didn't settle, or rearranged the whole cell, and is left out. At a charge of −2 or above, the vacancy's holes can bond the anions around it in many ways. So further starting structures brought those anions together, or moved one towards the empty site. The most promising new structures, if any, were also relaxed in r²SCAN, and count where it finds them clearly lower. A still lower one isn't ruled out.", "HSE06 often makes so wide a gap too narrow, by a few tenths of an eV or, in the widest, by over 2 eV, so levels may lie further from one edge or both than is given, and one just inside the true gap may be missed.", "Separate calculations, on this crystal or similar ones, suggest that, at a charge of −2, −3 or −4, the vacancy may have a lower structure than this search found, in which an atom of another element has left its own site for the empty one. So the values that this is estimated to change most aren't given, and others may be off by some tenths of an eV. The other values and notes are for the structures that were found, which may persist behind a barrier that wasn't calculated."]}, "run_times": {"this_property": ["Our DFT code, r²SCAN single point (40 atoms, 24 k-points): 16 s on 4 vCPUs (AMD EPYC).", "Our DFT code, HSE06 single point with band energies (40 atoms, 16 k-points, bands at 1 k-point): 2.4 min on 16 vCPUs (Intel Xeon).", "Our DFT code, r²SCAN single point with band energies (40 atoms, 54 k-points, bands at 4 k-points): 10 s on 16 vCPUs (Intel Xeon).", "Our DFT code, r²SCAN DFPT Γ-point phonons, permittivity and Born charges with their ground state (40 atoms, 24 k-points, further k-points of its own for the field's response): 1.7 min on 16 vCPUs (AMD EPYC).", "pydefect, finite-size charge corrections, 77 runs: 2 to 5 s each on 4 vCPUs, summing to 3.8 min.", "Its runs, timed or not, include those on the perfect crystal, and the semilocal search for the defect's structures."]}}